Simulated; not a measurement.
{"material": "amorphous Zr₅₇Ti₄₃ oxide", "family": "amorphous high-κ oxides", "design": {"base": "Zr", "second": "Ti", "second_percent": 43, "third": null, "third_percent": 0, "fourth": null, "fourth_percent": 0, "nitrogen": 0}, "nominal_atomic_percent": {"O": 66.67, "Ti": 14.33, "Zr": 19.0}, "method": "The learned potential PET-MAD-S 1.6 cooled 6 melts of about 100 atoms (starting temperature 3100 to 3900 K) at 69 to 87 K/ps, with its pressure corrected to DFT's, to 45% of their starting temperature, and then to 300 K in a few ps. r²SCAN+rVV10 then relaxed each glass's atoms and volume at 0 K. Springs kept the hot anions from pairing. So fast a quench leaves more disorder than a real glass has, and the composition may really crystallise or unmix. VASP then calculated the cells in r²SCAN+rVV10 at one k-point, without spin. A cell counts as relaxed if no force is over 0.15 eV/Å. A learned potential proposes how the ions follow a strain or a field, and directions in which it slides are pinned. That can leave one cell's modulus a fifth too high. The moduli are Voigt's averages, an upper bound. Neighbours are counted within 1.32 times the cation's usual distance to its three nearest anions, and their means are over the cations. The mean bond length averages each kind of bond's median. The formation energy is from the elements' crystals and molecules, whose runs had their own cutoff and k-meshes, with no correction. The electrons' responses are plain r²SCAN's. The spectrum is of independent electrons on a finer mesh, with the empty bands raised by HSE06's shift. Tauc's line is fitted where α is 30,000 to 200,000 per cm, and no gap is given where it ends well below the cells' lowest transitions. The index is at 633 nm, from ε∞ in a finite field, with that spectrum's dispersion.", "check_against_measurements": {"summary": "Against measurements on dense films and bulk glasses of oxides and oxynitrides, this method's mean error, and its root-mean-square error in a change, were: density 1% low and 5% (45 cases); Young's modulus 18% low and 21% (29 cases); index 1% high and 3% (34 cases); dielectric constant κ 3% low and 37% (76 cases); Tauc gap 13% low and 23% (31 cases, and 1 with no value). Over amorphous materials of all sorts, they were 1% high and 2% for 50 bond lengths, and 1% high and 13% for 53 coordination numbers. No formation energy or thermal conductivity was compared.", "properties": {"density": {"bar": "met", "least_change_taken_as_resolved": "12%"}, "Young's modulus": {"bar": "missed, with an error in a change of 21% (23% among films), against a bar of 11% and 64% for predicting no change", "least_change_taken_as_resolved": "26%"}, "refractive index": {"bar": "missed, with an error in a change of 4.1% among films, against a bar of 3.5% and 19% for predicting no change", "least_change_taken_as_resolved": "7%"}, "dielectric constant κ": {"bar": "missed, with an error in a change of 37% (45% among films), against a bar of 15% and 90% for predicting no change", "least_change_taken_as_resolved": "57%"}, "Tauc gap": {"bar": "missed, with an error in a change of 23%, against a bar of 9% and 39% for predicting no change", "least_change_taken_as_resolved": "26%"}, "mean bond length": {"bar": "missed, with an error in a change of 2.7% among films, against a bar of 2% and 22% for predicting no change", "least_change_taken_as_resolved": "4%"}, "mean coordination number": {"bar": "missed, with an error in a change of 13% (15% among films), against a bar of 10% and 69% for predicting no change", "least_change_taken_as_resolved": "17%"}}}, "known_limit": "In the comparison with measurements, five of nine films with much La or Zr had a calculated κ of 1.6 to 1.8 times the measured one, though two of LaLuO₃ had a third too little. So a rise in κ that comes from adding either may not be real.", "density_g_per_cm3": {"mean": 4.955, "standard_error": 0.048, "cells": 6}, "youngs_modulus_gpa": {"mean": 129.377, "standard_error": 8.518, "cells": 5}, "refractive_index": {"mean": 2.325, "standard_error": 0.017, "cells": 4}, "static_dielectric_constant": {"mean": 31.669, "standard_error": 2.187, "cells": 4}, "tauc_gap_ev": {"mean": 4.197, "standard_error": 0.054, "cells": 4}, "mean_coordination": {"mean": 6.26, "standard_error": 0.094, "cells": 6}, "mean_bond_length_angstrom": {"mean": 2.062, "standard_error": 0.005, "cells": 6}, "formation_energy_ev_per_atom": {"mean": -3.511, "standard_error": 0.003, "cells": 6}, "reuss_lower_bound_on_youngs_modulus_gpa": 114.545, "neighbours": {"O": {"Ti": {"number": 1.21, "median_distance_angstrom": 1.937}, "Zr": {"number": 1.92, "median_distance_angstrom": 2.14}}, "Ti": {"O": {"number": 5.628, "median_distance_angstrom": 1.937}}, "Zr": {"O": {"number": 6.737, "median_distance_angstrom": 2.14}}}, "spectrum": {"note": "Near and below the gap it includes the defect states that so fast a quench leaves.", "photon_energy_ev": [3.2, 3.7, 4.2, 4.7, 5.2, 5.7, 6.2, 6.7, 7.2], "epsilon_2": [0.0, 0.0, 0.042, 0.803, 2.714, 4.344, 4.892, 5.367, 5.919]}, "notes_on_the_results": {"remarks": ["Cell 3 gave no elastic constants. They came out unstable, which this method's noise can cause.", "HSE06's highest filled and lowest empty levels at Γ, which may be a defect's, lie 3.98, 4.51, 4.00, 4.25 eV apart in the cells. It puts the six levels on each side of the gap 1.19 eV further apart, on average, than r²SCAN does.", "Tauc's line is fitted to the cells' mean r²SCAN spectrum of independent electrons, raised by that much, where α is 30,000 to 200,000 cm⁻¹. α first reaches 10,000 cm⁻¹ at 4.35 eV and 100,000 cm⁻¹ at 4.85 eV.", "The cells' own indices are 2.357, 2.282, 2.312, 2.349, and those cells' mean density is 4.995 g/cm³."]}, "run_times": ["melt and quench on the learned potential PET-MAD-S 1.6 (with VASP's single points, to correct its pressure), 6 runs (99 to 102 atoms): 5,077 to 9,983 s each on 4 vCPUs (AMD EPYC).", "r²SCAN+rVV10 relaxation in VASP, 6 runs (99 to 102 atoms): 712 to 1,069 s each on 16 vCPUs (AMD EPYC, Intel Xeon).", "r²SCAN response to a field in VASP, 4 runs (99 to 102 atoms): 1,894 to 2,543 s each on 16 vCPUs (AMD EPYC).", "r²SCAN+rVV10 force constants in VASP, 4 runs (99 to 102 atoms): 673 to 1,134 s each on 16 vCPUs (AMD EPYC, Intel Xeon).", "r²SCAN+rVV10 elastic constants in VASP, 5 runs (99 to 102 atoms): 863 to 1,939 s each on 16 vCPUs (AMD EPYC, Intel Xeon).", "HSE06 levels in VASP, 4 runs (99 to 102 atoms): 214 to 409 s each on 16 vCPUs (AMD EPYC, Intel Xeon).", "r²SCAN optical spectrum in VASP, 4 runs (99 to 102 atoms): 408 to 955 s each on 16 vCPUs (AMD EPYC, Intel Xeon).", "r²SCAN+rVV10 elastic constants in VASP, with no result: 1,413 s on 16 vCPUs (AMD EPYC)."]}